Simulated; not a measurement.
{"formula": "MnPd12Ag3", "space_group": "P4/mmm", "property": "magnetic ground state among collinear orders", "method": {"name": "r²SCAN", "program": "dft", "known_error": "On metals of V to Ni other than oxides and halides in our tests, it told rightly whether a magnet has a net moment or is an antiferromagnet in 82 of 96, made strong magnets' net moments 14% too large on average, and gave moments to 13 of 22 that have no magnetic order. Its competing phases and elements may have used any of our builds. Put on one zero, their energies agreed within 0.13 meV per atom in nine of ten, but about one magnetic run in fifty ended in another state."}, "notes": ["The moments are spins alone, and a site's is that within a sphere whose radius is about 0.4 of its atom's shortest bond.", "A label such as Pd1 counts that element's sites, in the structure's order.", "Moments that are too large can reverse the polarisation's sign, as they do in iron.", "In our tests r²SCAN made most magnetic metals' net moments too large, a few by over half. A weak moment can be several times too large, and even a large one may not be real."], "caution": "Some of these results are doubtful; see the notes after them.", "structure": {"cell": {"a": 3.941, "c": 15.759}, "sites": [["Mn", "1a", 0, 0, 0], ["Pd", "1c", 0.5, 0.5, 0], ["Pd", "1d", 0.5, 0.5, 0.5], ["Pd", "2h", 0.5, 0.5, 0.2475], ["Pd", "4i", 0, 0.5, 0.121], ["Pd", "4i", 0, 0.5, 0.3741], ["Ag", "1b", 0, 0, 0.5], ["Ag", "2g", 0, 0, 0.2481]], "relaxed_in": "r²SCAN", "starting_structure": "a calculated one from the Alexandria database"}, "values": {"magnetic_order": "ferromagnetic", "kind_of_order_is_decided_in_this_method": false, "net_moment_μB_per_formula_unit": 6.84, "magnetisation_T": 0.33, "site_moments_μB": {"Mn": 4.18, "Pd1": 0.29, "Pd2": 0.2, "Pd3": 0.2, "Pd4": 0.26, "Pd5": 0.19}, "spin_polarisation_at_fermi_level_percent": -31, "list_of_orders": [{"order": "spins opposed in none of the Mn–Mn pairs at 3.95 Å and all at 15.70 Å", "energy_meV_per_magnetic_atom": -1.7}, {"order": "parallel spins", "energy_meV_per_magnetic_atom": 0}, {"order": "spins opposed in all of the Mn–Mn pairs at 3.95 Å and none at 15.70 Å", "energy_meV_per_magnetic_atom": 29}, {"order": "spins opposed in all of the Mn–Mn pairs at 3.95 Å and all at 15.70 Å", "energy_meV_per_magnetic_atom": 30}]}, "ground_state": {"method": "r²SCAN", "program": "dft", "energy_above_hull_meV_per_atom": 12}, "notes_on_the_results": {"notes": ["By their coarse meshes of k-points, the list's energies can be several meV off.", "The polarisation is averaged over about 0.1 eV, and is negative since it favours the minority spin.", "The magnetic order is undecided, since the lowest states are too close to rank with confidence. One of them has opposed spins and no net moment, and the values are for another.", "This is the lowest state found from seven collinear starts. The list's distances and energies, per Mn, are from rougher runs with fewer k-points, on the structure relaxed from parallel spins. With the two compared states relaxed and with the full k-points, the best other state lies 2.8 meV per Mn higher. The list leaves out further states, from +47 up."]}}